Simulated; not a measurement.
{"formula": "C4H14Na2O9S4", "space_group": "Pc", "property": "electric field gradients and quadrupole couplings", "method": {"name": "r²SCAN+rVV10", "program": "dft", "known_error": "In our tests on 74 crystals, 83 quadrupole couplings of various elements lay typically 10% from the measured ones, and within 25% four times in five, though small ones can be far off."}, "notes": ["The gradients are for atoms at rest. Vzz is the tensor's principal value of largest size. A coupling is the size of eQVzz/h, for the isotope's tabulated quadrupole moment Q (Stone, IAEA, INDC(NDS)-0833, 2021). A site's number counts its element's sites in the structure's order.", "Our tests had no ²H. Where water or a CH₃, NH₃ or NH₄ group turns, a measured coupling is an average, and can be far smaller.", "The remaining notes are on the crystal's structure and ground state.", "The gap in r²SCAN+rVV10 is typically 20 to 30% too narrow, by our tests."], "caution": "Some of these results are doubtful; see the notes after them.", "structure": {"cell": {"a": 11.183, "b": 10.583, "c": 5.689, "beta": 95.68}, "sites": [["Na", "2a", 0, 0.0927, 0], ["Na", "2a", 0.0301, 0.4079, 0.2372], ["H", "2a", 0.1666, 0.0958, 0.423], ["H", "2a", 0.1986, 0.0288, 0.7977], ["H", "2a", 0.2842, 0.2978, 0.2698], ["H", "2a", 0.2988, 0.4725, 0.9675], ["H", "2a", 0.3899, 0.3715, 0.8086], ["H", "2a", 0.4302, 0.3583, 0.2588], ["H", "2a", 0.5759, 0.4779, 0.7419], ["H", "2a", 0.644, 0.3924, 0.5825], ["H", "2a", 0.6354, 0.1191, 0.4075], ["H", "2a", 0.6497, 0.3116, 0.1391], ["H", "2a", 0.7312, 0.0359, 0.2295], ["H", "2a", 0.7359, 0.2204, 0.959], ["H", "2a", 0.8304, 0.5265, 0.9382], ["H", "2a", 0.8595, 0.4015, 0.8101], ["C", "2a", 0.3199, 0.3743, 0.9297], ["C", "2a", 0.3581, 0.3058, 0.1586], ["C", "2a", 0.667, 0.2153, 0.0823], ["C", "2a", 0.7058, 0.1292, 0.2885], ["O", "2a", 0.104, 0.2812, 0.9448], ["O", "2a", 0.1416, 0.4136, 0.6092], ["O", "2a", 0.135, 0.0323, 0.3095], ["O", "2a", 0.2246, 0.2009, 0.6423], ["O", "2a", 0.5863, 0.4612, 0.5771], ["O", "2a", 0.7923, 0.3056, 0.5726], ["O", "2a", 0.8766, 0.0937, 0.6319], ["O", "2a", 0.8917, 0.463, 0.9264], ["O", "2a", 0.9231, 0.2195, 0.2937], ["S", "2a", 0.1875, 0.3119, 0.77], ["S", "2a", 0.4076, 0.1425, 0.1304], ["S", "2a", 0.5351, 0.1565, 0.901], ["S", "2a", 0.8346, 0.1906, 0.4586]], "relaxed_in": "r²SCAN+rVV10", "starting_structure": "a measured one from the Crystallography Open Database"}, "values": {"sites": {"Na1": {"Vzz_1e21_V_per_m2": 0.64, "asymmetry": 0.38, "Vzz_axis": "towards a neighbouring O", "isotope": "23Na", "quadrupole_coupling_size_MHz": 1.62, "highest_NQR_line_MHz": 0.829}, "Na2": {"Vzz_1e21_V_per_m2": -0.54, "asymmetry": 0.44, "Vzz_axis": "towards a neighbouring O", "isotope": "23Na", "quadrupole_coupling_size_MHz": 1.35, "highest_NQR_line_MHz": 0.697}, "H1": {"Vzz_1e21_V_per_m2": 3.64, "asymmetry": 0.12, "isotope": "2H", "quadrupole_coupling_size_MHz": 0.251, "highest_NQR_line_MHz": 0.196}, "H2": {"Vzz_1e21_V_per_m2": 4.03, "asymmetry": 0.1, "isotope": "2H", "quadrupole_coupling_size_MHz": 0.278, "highest_NQR_line_MHz": 0.216}, "H3": {"Vzz_1e21_V_per_m2": 2.68, "asymmetry": 0.04, "isotope": "2H", "quadrupole_coupling_size_MHz": 0.185, "highest_NQR_line_MHz": 0.141}, "H4": {"Vzz_1e21_V_per_m2": 2.69, "asymmetry": 0.05, "isotope": "2H", "quadrupole_coupling_size_MHz": 0.186, "highest_NQR_line_MHz": 0.142}, "H5": {"Vzz_1e21_V_per_m2": 2.67, "asymmetry": 0.04, "isotope": "2H", "quadrupole_coupling_size_MHz": 0.184, "highest_NQR_line_MHz": 0.14}, "H6": {"Vzz_1e21_V_per_m2": 2.71, "asymmetry": 0.04, "isotope": "2H", "quadrupole_coupling_size_MHz": 0.187, "highest_NQR_line_MHz": 0.142}, "H7": {"Vzz_1e21_V_per_m2": 3.87, "asymmetry": 0.12, "isotope": "2H", "quadrupole_coupling_size_MHz": 0.268, "highest_NQR_line_MHz": 0.209}, "H8": {"Vzz_1e21_V_per_m2": 3.89, "asymmetry": 0.13, "isotope": "2H", "quadrupole_coupling_size_MHz": 0.269, "highest_NQR_line_MHz": 0.211}, "H9": {"Vzz_1e21_V_per_m2": 2.66, "asymmetry": 0.03, "isotope": "2H", "quadrupole_coupling_size_MHz": 0.184, "highest_NQR_line_MHz": 0.139}, "H10": {"Vzz_1e21_V_per_m2": 2.7, "asymmetry": 0.03, "isotope": "2H", "quadrupole_coupling_size_MHz": 0.187, "highest_NQR_line_MHz": 0.142}, "H11": {"Vzz_1e21_V_per_m2": 2.67, "asymmetry": 0.04, "isotope": "2H", "quadrupole_coupling_size_MHz": 0.185, "highest_NQR_line_MHz": 0.14}, "H12": {"Vzz_1e21_V_per_m2": 2.68, "asymmetry": 0.03, "isotope": "2H", "quadrupole_coupling_size_MHz": 0.186, "highest_NQR_line_MHz": 0.141}, "H13": {"Vzz_1e21_V_per_m2": 4.1, "asymmetry": 0.1, "isotope": "2H", "quadrupole_coupling_size_MHz": 0.283, "highest_NQR_line_MHz": 0.22}, "H14": {"Vzz_1e21_V_per_m2": 3.74, "asymmetry": 0.12, "isotope": "2H", "quadrupole_coupling_size_MHz": 0.259, "highest_NQR_line_MHz": 0.202}, "C1": {"Vzz_1e21_V_per_m2": 1.79, "asymmetry": 0.57}, "C2": {"Vzz_1e21_V_per_m2": 2.24, "asymmetry": 0.57}, "C3": {"Vzz_1e21_V_per_m2": 2.2, "asymmetry": 0.56}, "C4": {"Vzz_1e21_V_per_m2": 2.01, "asymmetry": 0.52}, "O1": {"Vzz_1e21_V_per_m2": 12.3, "asymmetry": 0.15, "isotope": "17O", "quadrupole_coupling_size_MHz": 7.63, "highest_NQR_line_MHz": 2.28}, "O2": {"Vzz_1e21_V_per_m2": 12.5, "asymmetry": 0.09, "isotope": "17O", "quadrupole_coupling_size_MHz": 7.77, "highest_NQR_line_MHz": 2.33}, "O3": {"Vzz_1e21_V_per_m2": -14.5, "asymmetry": 0.81, "isotope": "17O", "quadrupole_coupling_size_MHz": 8.95, "highest_NQR_line_MHz": 2.44}, "O4": {"Vzz_1e21_V_per_m2": 12.7, "asymmetry": 0.09, "isotope": "17O", "quadrupole_coupling_size_MHz": 7.87, "highest_NQR_line_MHz": 2.36}, "O5": {"Vzz_1e21_V_per_m2": -15.0, "asymmetry": 0.75, "isotope": "17O", "quadrupole_coupling_size_MHz": 9.31, "highest_NQR_line_MHz": 2.57}, "O6": {"Vzz_1e21_V_per_m2": 12.9, "asymmetry": 0.14, "isotope": "17O", "quadrupole_coupling_size_MHz": 7.97, "highest_NQR_line_MHz": 2.38}, "O7": {"Vzz_1e21_V_per_m2": 12.5, "asymmetry": 0.1, "isotope": "17O", "quadrupole_coupling_size_MHz": 7.75, "highest_NQR_line_MHz": 2.32}, "O8": {"Vzz_1e21_V_per_m2": -14.6, "asymmetry": 0.83, "isotope": "17O", "quadrupole_coupling_size_MHz": 9.04, "highest_NQR_line_MHz": 2.46}, "O9": {"Vzz_1e21_V_per_m2": 12.4, "asymmetry": 0.14, "isotope": "17O", "quadrupole_coupling_size_MHz": 7.65, "highest_NQR_line_MHz": 2.28}, "S1": {"Vzz_1e21_V_per_m2": -2.36, "asymmetry": 0.12, "isotope": "33S", "quadrupole_coupling_size_MHz": 3.96, "highest_NQR_line_MHz": 1.99}, "S2": {"Vzz_1e21_V_per_m2": -28.2, "asymmetry": 0.67, "isotope": "33S", "quadrupole_coupling_size_MHz": 47.3, "highest_NQR_line_MHz": 25.3}, "S3": {"Vzz_1e21_V_per_m2": -27.8, "asymmetry": 0.63, "isotope": "33S", "quadrupole_coupling_size_MHz": 46.6, "highest_NQR_line_MHz": 24.8}, "S4": {"Vzz_1e21_V_per_m2": -2.96, "asymmetry": 0.46, "isotope": "33S", "quadrupole_coupling_size_MHz": 4.97, "highest_NQR_line_MHz": 2.57}}}, "ground_state": {"method": "r²SCAN+rVV10", "program": "dft", "energy_above_hull_meV_per_atom": 80, "magnetic_order": "none"}, "notes_on_the_results": {"notes": ["Where the asymmetry is near 1, Vzz's sign and axis say little."]}, "run_times": {"this_property": ["r²SCAN+rVV10 single point with electric field gradients (66 atoms, 72 k-points): 41 s on 16 vCPUs (AMD EPYC)."]}}